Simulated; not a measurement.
{"series": "A radical breaks one of a surface atom's bonds (the etchant: H; the surface: Si₀.₅Ge₀.₅(100)-(2×1), with one F on each dimer atom; the site: 1; the atom's end groups: F; the atom's bonds to the solid: 3; the atom that the radical attacks: the reacting one; the kind of bond: one to the solid)", "what_changes": "the bond", "about": "These values are gathered from the members' own records, and the series may have further members that aren't given here. A pair of members is compared in the methods that have both. The methods disagree on it if two put it in opposite orders, each by more than any stated margin, and it's otherwise too close to tell if one is within that margin. Signs are counted likewise. A percentage is null where the mean size is within the margin. Agreement between methods doesn't show that they're right.", "quantities": [{"quantity": "the largest rise on the whole way from the reactants to the products, any desorption included, in eV", "methods_and_checks": ["Plane-wave PAW DFT on slabs in the DFT code, with no zero-point terms. A learned potential proposed the structures, r²SCAN+rVV10 converged them, and any other method is a single point on those. For five abstractions of H from silanes and germane by H or Br atoms in the gas, whose measured activation energies are 0.03 to 0.22 eV, r²SCAN+rVV10 and HSE06-D3(BJ) gave no barrier, and CCSD(T) on r²SCAN+rVV10's paths was 67% too low, so all missed our mark. The highest step of one atom's removal didn't predict the measured activation energies of eight whole etches of Si and SiO₂, and missed our mark. Three of those, all by halogens or their atoms, had a stage for which no path to a stable product was found, and the other five were off by 0.8 eV on average (about 80%). RPBE has no dispersion term, so can put a state that dispersion binds, as it does a large adsorbed molecule, far too high. The methods' agreement is therefore also counted without it. A value “on a cluster” is a hybrid's on the slab, corrected to the named method on a cluster that is cut from it, and so isn't independent of that hybrid's."], "members": [{"member": "to *Ge (a back bond)", "note": "No saddle was found. Its own record lists a doubt. Its path was found by leading the etchant in along one line, and a free one may react elsewhere first.", "r²SCAN+rVV10": 0.0}, {"member": "to *SiF (a dimer bond)", "note": "No saddle was found. Its own record lists a doubt. Its path was found by leading the etchant in along one line, and a free one may react elsewhere first.", "r²SCAN+rVV10": 0.0}]}, {"quantity": "the reaction energy, in eV", "methods_and_checks": ["Plane-wave PAW DFT on slabs in the DFT code, with no zero-point terms. A learned potential proposed the structures, r²SCAN+rVV10 converged them, and any other method is a single point on those. For five abstractions of H from silanes and germane by H or Br atoms in the gas, whose measured activation energies are 0.03 to 0.22 eV, r²SCAN+rVV10 and HSE06-D3(BJ) gave no barrier, and CCSD(T) on r²SCAN+rVV10's paths was 67% too low, so all missed our mark. The highest step of one atom's removal didn't predict the measured activation energies of eight whole etches of Si and SiO₂, and missed our mark. Three of those, all by halogens or their atoms, had a stage for which no path to a stable product was found, and the other five were off by 0.8 eV on average (about 80%). RPBE has no dispersion term, so can put a state that dispersion binds, as it does a large adsorbed molecule, far too high. The methods' agreement is therefore also counted without it. A value “on a cluster” is a hybrid's on the slab, corrected to the named method on a cluster that is cut from it, and so isn't independent of that hybrid's."], "members": [{"member": "to *Ge (a back bond)", "note": "Its own record lists a doubt. It's to the lowest product found. The path's own is -1.20 eV in r²SCAN+rVV10.", "r²SCAN+rVV10": -1.33, "HSE06-D3(BJ)": -1.15, "ωB97M-V on a cluster": -1.26}, {"member": "to *SiF (a dimer bond)", "note": "Its own record lists a doubt. It's to the lowest product found. The path's own is -1.32 eV in r²SCAN+rVV10.", "r²SCAN+rVV10": -1.46, "HSE06-D3(BJ)": -1.36, "rev-vdW-DF2": -1.48, "RPBE": -1.11, "ωB97M-V on a cluster": -1.39}]}]}